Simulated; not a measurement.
{"formula": "La2CeAlBr3", "space_group": "P4/mmm", "property": "relaxed structure and formation energy", "method": {"name": "r²SCAN+rVV10", "program": "dft", "known_error": "On compounds with a large volume per atom in our tests, it missed measured formation enthalpies by 0.06 eV per atom and volumes by 1.7% on average."}, "notes": ["A learned potential took the relaxation's first steps, and DFT finished it. No distortion of lower symmetry was looked for, except any that an order of spins or orbitals brings, so the crystal may be unstable against one.", "The hull is built from a list of measured and predicted phases of these elements, in the same method. Most of those were relaxed by a learned potential and then loosely by DFT, which in a few left the potential's cell as it was.", "The states at the Fermi level are averaged over about 0.1 eV.", "A label such as Br1 counts that element's sites, in the structure's order.", "Our list of phases has no other structure of this formula, so none was compared.", "r²SCAN leaves the 4f electron of trivalent Ce at the Fermi level, which can make an insulator a metal. A partly filled 4f shell has several states in r²SCAN, and a calculation can end in one that is up to 0.1 eV per atom above the lowest.", "Without a U, r²SCAN+rVV10 can turn an insulating oxide or halide with moments into a metal.", "r²SCAN+rVV10 can give a metal moments that are too large, or that the real one lacks, and can choose the wrong order.", "The moment on Ce is the spin alone, without the orbital moment, which opposes the spin and is usually larger."], "caution": "Some of these results are doubtful; see the notes after them.", "values": {"formation_energy_eV_per_atom": -1.456, "energy_above_hull_meV_per_atom": 21, "cohesive_energy_eV_per_atom": 4.46, "band_gap_eV": 0.0, "states_at_fermi_level_per_eV_per_atom": 0.33, "unenhanced_sommerfeld_coefficient_mJ_per_K2_per_mol_of_atoms": 0.78, "density_g_per_cm3": 4.94, "volume_Å3_per_atom": 32.85, "magnetic_order": "antiferromagnetic", "kind_of_order_is_decided_in_this_method": false, "net_moment_μB_per_formula_unit": 0.0, "dimensions_of_bonding": 3, "is_polar": false, "nearest_neighbours_Å": {"Ce–Al": 3.06, "La–Br": 3.06}, "neighbours": {"La": "4 Br at 3.06 Å and 2 Al at 3.06 Å", "Ce": "2 Al at 3.06 Å and 4 Br at 3.06 Å", "Al": "2 Ce at 3.06 Å and 4 La at 3.06 Å", "Br1": "4 La at 3.06 Å", "Br2": "2 La at 3.06 Å and 2 Ce at 3.06 Å"}, "lowest_mixture_of_other_formulas": [{"formula": "La5Al4Br4", "space_group": "I4/mcm", "share_of_atoms": 0.446, "formation_energy_eV_per_atom": -1.279, "structure_is_from": "the Materials Project"}, {"formula": "La2Br5", "space_group": "P2_1/m", "share_of_atoms": 0.4, "formation_energy_eV_per_atom": -2.213, "structure_is_from": "the Materials Project"}, {"formula": "Ce", "share_of_atoms": 0.136}, {"formula": "Ce5Al4Br4", "space_group": "I4/mcm", "share_of_atoms": 0.019, "formation_energy_eV_per_atom": -1.173, "structure_is_by_analogy": true}], "energy_above_that_mixture_meV_per_atom": 21}, "structure": {"cell": {"a": 6.129, "c": 6.122}, "sites": [["La", "2e", 0, 0.5, 0.5], ["Ce", "1a", 0, 0, 0], ["Al", "1b", 0, 0, 0.5], ["Br", "1d", 0.5, 0.5, 0.5], ["Br", "2f", 0, 0.5, 0]], "relaxed_in": "r²SCAN+rVV10", "before_relaxation": {"source": "a calculated one from the Open Quantum Materials Database", "space_group": "P4/mmm", "cell": {"a": 6.159, "c": 6.137}, "sites": [["La", "2e", 0, 0.5, 0.5], ["Ce", "1a", 0, 0, 0], ["Al", "1b", 0, 0, 0.5], ["Br", "1d", 0.5, 0.5, 0.5], ["Br", "2f", 0, 0.5, 0]]}}, "notes_on_the_results": {"notes": ["Through its 4 Br, La shares corners with 8 La (La–Br–La 90 to 180°) and 4 Ce. Through its 4 Br, Ce shares corners with 8 La and 4 Ce (Ce–Br–Ce 180°). That count leaves out Al.", "The formation energy is relative to double hcp La, fcc Ce, fcc Al and solid Br₂.", "The magnetic order is undecided, since the states that were compared may fill their orbitals differently."]}, "run_times": {"relaxation_and_ground_state": ["The learned potential PET-MAD, first guess at the structure, which DFT may not use (7 atoms): 13 s on 4 vCPUs (AMD EPYC).", "r²SCAN+rVV10 single point, 9 runs: from 40 s to 2.8 min (both of those: 7 atoms, 48 k-points, spin-polarised, light settings) on 4 vCPUs (Intel Xeon), summing to 14 min.", "r²SCAN+rVV10 single point, 4 runs (spin-polarised): from 22 s (14 atoms, 64 k-points, light settings) to 2.1 min (14 atoms, 200 k-points) on 16 vCPUs, summing to 5.7 min.", "r²SCAN+rVV10 relaxation, 3 runs (7 atoms, spin-polarised): from 67 s (180 k-points, 4 steps) to 1.9 min (180 k-points, 5 steps) on 16 vCPUs, summing to 4.5 min.", "r²SCAN+rVV10 single point with band energies (14 atoms, 200 k-points, bands at 100 k-points, spin-polarised): 3.1 min on 16 vCPUs (Intel Xeon).", "Together these used 4.5 vCPU-hours."]}}